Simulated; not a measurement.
{"material": "amorphous Hf₅₅Zr₄₅ oxide", "family": "amorphous high-κ oxides", "design": {"base": "Hf", "second": "Zr", "second_percent": 45, "third": null, "third_percent": 0, "fourth": null, "fourth_percent": 0, "nitrogen": 0}, "nominal_atomic_percent": {"Hf": 18.33, "O": 66.67, "Zr": 15.0}, "method": "One cell of this glass, which learned potentials quenched from the melt and DFT then relaxed. One cell's values scatter about the glass's. Springs kept the hot anions from pairing. So fast a quench leaves more disorder than a real glass has, and the composition may really crystallise or unmix. VASP then calculated the cells in r²SCAN+rVV10 at one k-point, without spin. A cell counts as relaxed if no force is over 0.15 eV/Å. A learned potential proposes how the ions follow a strain or a field, and directions in which it slides are pinned. That can leave one cell's modulus a fifth too high. The moduli are Voigt's averages, an upper bound. Neighbours are counted within 1.32 times the cation's usual distance to its three nearest anions, and their means are over the cations. The mean bond length averages each kind of bond's median. The formation energy is from the elements' crystals and molecules, whose runs had their own cutoff and k-meshes, with no correction. The electrons' responses are plain r²SCAN's. The spectrum is of independent electrons on a finer mesh, with the empty bands raised by HSE06's shift. Tauc's line is fitted where α is 30,000 to 200,000 per cm, and no gap is given where it ends well below the cells' lowest transitions. The index is at 633 nm, from ε∞ in a finite field, with that spectrum's dispersion.", "check_against_measurements": {"summary": "Against measurements on dense films and bulk glasses of oxides and oxynitrides, this method's mean error, and its root-mean-square error in a change, were: density 1% low and 5% (45 cases); Young's modulus 18% low and 21% (29 cases); index 1% high and 3% (34 cases); dielectric constant κ 3% low and 37% (76 cases); Tauc gap 13% low and 23% (31 cases, and 1 with no value). Over amorphous materials of all sorts, they were 1% high and 2% for 50 bond lengths, and 1% high and 13% for 53 coordination numbers. No formation energy or thermal conductivity was compared.", "properties": {"density": {"bar": "met", "least_change_taken_as_resolved": "12%"}, "Young's modulus": {"bar": "missed, with an error in a change of 21% (23% among films), against a bar of 11% and 64% for predicting no change", "least_change_taken_as_resolved": "26%"}, "refractive index": {"bar": "missed, with an error in a change of 4.1% among films, against a bar of 3.5% and 19% for predicting no change", "least_change_taken_as_resolved": "7%"}, "dielectric constant κ": {"bar": "missed, with an error in a change of 37% (45% among films), against a bar of 15% and 90% for predicting no change", "least_change_taken_as_resolved": "57%"}, "Tauc gap": {"bar": "missed, with an error in a change of 23%, against a bar of 9% and 39% for predicting no change", "least_change_taken_as_resolved": "26%"}, "mean bond length": {"bar": "missed, with an error in a change of 2.7% among films, against a bar of 2% and 22% for predicting no change", "least_change_taken_as_resolved": "4%"}, "mean coordination number": {"bar": "missed, with an error in a change of 13% (15% among films), against a bar of 10% and 69% for predicting no change", "least_change_taken_as_resolved": "17%"}}}, "known_limit": "In the comparison with measurements, five of nine films with much La or Zr had a calculated κ of 1.6 to 1.8 times the measured one, though two of LaLuO₃ had a third too little. So a rise in κ that comes from adding either may not be real.", "atoms_in_the_cell": {"Hf": 18, "O": 66, "Zr": 15}, "density_g_per_cm3": 7.691, "youngs_modulus_gpa": 166.844, "mean_coordination": 6.455, "mean_bond_length_angstrom": 2.116, "formation_energy_ev_per_atom": -3.72, "static_dielectric_constant": 20.843, "refractive_index": 2.139, "tauc_gap_ev": 5.39, "bulk_modulus_gpa": 147.703, "shear_modulus_gpa": 63.597, "electronic_dielectric_constant": 4.433, "hse06_gap_between_levels_at_gamma_ev": 5.358, "failures": [], "structure_from_the_learned_potential": {"cubic_cell_side_angstrom": 10.69, "positions_angstrom": {"Hf": [[4.914, 9.981, 1.93], [9.966, 8.575, 10.57], [7.891, 1.154, 1.083], [5.619, 1.278, 6.409], [5.968, 5.085, 5.651], [4.47, 5.346, 8.847], [2.174, 10.389, 7.375], [10.032, 1.2, 6.779], [8.49, 4.791, 2.524], [8.24, 2.889, 4.991], [10.059, 8.641, 6.758], [2.885, 5.724, 3.903], [7.839, 10.255, 4.605], [6.146, 3.868, 0.419], [10.481, 5.353, 10.004], [2.119, 6.755, 7.142], [0.422, 1.549, 10.065], [7.8, 3.159, 8.389]], "O": [[9.605, 9.187, 8.679], [2.017, 4.114, 2.601], [5.52, 6.69, 9.953], [5.99, 0.732, 8.32], [7.365, 3.06, 1.8], [9.252, 1.527, 8.756], [5.737, 6.164, 7.34], [8.57, 10.215, 6.749], [1.706, 4.576, 5.232], [10.091, 3.211, 6.068], [1.426, 6.817, 2.876], [3.003, 5.408, 10.652], [3.277, 9.977, 5.796], [1.337, 8.539, 7.674], [1.036, 9.691, 3.531], [5.379, 3.363, 6.745], [0.33, 7.072, 5.732], [3.729, 1.0, 2.552], [8.239, 6.831, 2.949], [0.766, 7.134, 10.574], [9.249, 4.445, 8.638], [9.285, 1.06, 4.878], [3.105, 4.826, 7.452], [0.454, 10.299, 0.21], [6.907, 4.158, 4.039], [6.155, 0.865, 2.131], [5.917, 8.425, 1.047], [3.722, 9.272, 3.437], [3.384, 8.707, 0.691], [5.129, 10.591, 10.638], [5.765, 6.829, 4.564], [0.867, 3.584, 10.311], [4.216, 1.729, 4.914], [3.481, 10.004, 8.838], [4.409, 3.365, 9.843], [4.61, 3.51, 1.703], [1.703, 1.941, 5.338], [0.442, 10.316, 6.195], [3.493, 7.212, 8.574], [6.647, 8.665, 8.721], [6.62, 4.659, 9.209], [8.259, 10.161, 10.629], [6.06, 9.998, 5.854], [3.229, 7.068, 5.421], [9.782, 5.384, 4.285], [6.727, 1.52, 4.564], [8.566, 0.025, 2.688], [4.08, 6.457, 2.414], [7.698, 1.919, 6.805], [0.999, 1.218, 8.129], [9.827, 5.023, 1.153], [2.49, 1.628, 10.573], [9.812, 1.67, 0.935], [9.433, 3.112, 3.347], [8.882, 6.862, 10.014], [10.004, 8.557, 1.896], [1.086, 1.505, 2.891], [7.095, 2.274, 10.121], [4.263, 4.333, 4.627], [6.799, 5.48, 1.388], [8.708, 6.965, 7.136], [6.267, 9.136, 3.478], [7.847, 4.486, 6.421], [0.578, 5.738, 7.985], [9.168, 8.724, 4.78], [3.622, 1.538, 7.436]], "Zr": [[7.324, 6.713, 8.708], [3.185, 3.236, 6.13], [4.215, 1.203, 9.436], [10.173, 7.391, 3.623], [10.552, 10.639, 2.228], [4.756, 8.643, 5.003], [2.465, 0.311, 4.038], [9.873, 5.355, 6.484], [7.78, 10.378, 8.684], [0.661, 3.201, 3.974], [6.255, 7.108, 2.498], [2.469, 7.048, 1.11], [5.248, 2.32, 3.233], [4.754, 8.593, 9.797], [2.713, 3.532, 0.716]]}}, "structure_relaxed_by_dft": {"cubic_cell_side_angstrom": 10.677, "positions_angstrom": {"Hf": [[4.892, 9.973, 1.939], [9.952, 8.566, 10.549], [7.867, 1.155, 1.087], [5.597, 1.259, 6.403], [5.954, 5.074, 5.643], [4.455, 5.338, 8.859], [2.178, 10.37, 7.378], [10.048, 1.204, 6.753], [8.486, 4.79, 2.52], [8.214, 2.872, 4.979], [10.06, 8.634, 6.738], [2.872, 5.715, 3.897], [7.834, 10.24, 4.601], [6.14, 3.864, 0.425], [10.468, 5.358, 9.97], [2.127, 6.747, 7.135], [0.408, 1.552, 10.05], [7.776, 3.148, 8.364]], "O": [[9.608, 9.192, 8.657], [2.014, 4.099, 2.608], [5.534, 6.676, 9.946], [5.988, 0.753, 8.318], [7.365, 3.06, 1.801], [9.254, 1.559, 8.735], [5.727, 6.155, 7.327], [8.589, 10.217, 6.728], [1.689, 4.575, 5.233], [10.07, 3.207, 6.053], [1.422, 6.799, 2.864], [2.999, 5.405, 10.636], [3.308, 9.978, 5.809], [1.337, 8.525, 7.673], [1.027, 9.648, 3.524], [5.384, 3.348, 6.727], [0.352, 7.067, 5.717], [3.71, 0.989, 2.562], [8.239, 6.83, 2.943], [0.766, 7.133, 10.548], [9.197, 4.479, 8.626], [9.295, 1.054, 4.854], [3.112, 4.824, 7.443], [0.456, 10.292, 0.209], [6.879, 4.138, 4.025], [6.13, 0.88, 2.123], [5.901, 8.415, 1.05], [3.703, 9.247, 3.447], [3.383, 8.713, 0.697], [5.135, 10.583, 10.636], [5.776, 6.818, 4.558], [0.852, 3.583, 10.287], [4.195, 1.732, 4.914], [3.497, 9.99, 8.829], [4.396, 3.364, 9.842], [4.601, 3.503, 1.704], [1.678, 1.927, 5.366], [0.472, 10.301, 6.166], [3.498, 7.209, 8.573], [6.646, 8.65, 8.703], [6.593, 4.646, 9.193], [8.254, 10.157, 10.6], [6.075, 9.978, 5.873], [3.24, 7.053, 5.421], [9.765, 5.383, 4.277], [6.715, 1.499, 4.554], [8.534, 0.021, 2.681], [4.066, 6.451, 2.412], [7.685, 1.901, 6.788], [1.003, 1.199, 8.128], [9.816, 5.024, 1.14], [2.479, 1.629, 10.568], [9.797, 1.658, 0.942], [9.413, 3.114, 3.348], [8.875, 6.867, 9.993], [9.976, 8.556, 1.883], [1.083, 1.49, 2.903], [7.083, 2.277, 10.111], [4.246, 4.33, 4.627], [6.798, 5.476, 1.385], [8.714, 6.964, 7.119], [6.247, 9.141, 3.481], [7.83, 4.472, 6.403], [0.585, 5.724, 7.97], [9.162, 8.721, 4.773], [3.614, 1.541, 7.44]], "Zr": [[7.315, 6.676, 8.685], [3.168, 3.225, 6.136], [4.218, 1.204, 9.437], [10.179, 7.396, 3.612], [10.527, 10.626, 2.223], [4.761, 8.627, 5.008], [2.452, 0.283, 4.046], [9.867, 5.348, 6.461], [7.778, 10.357, 8.653], [0.651, 3.183, 3.983], [6.257, 7.096, 2.494], [2.466, 7.052, 1.104], [5.239, 2.329, 3.241], [4.765, 8.585, 9.786], [2.699, 3.522, 0.717]]}}, "run_times": ["melt and quench on the learned potential PET-MAD-S 1.6, 6 runs (99 to 102 atoms): 3,356 to 3,917 s each on 4 vCPUs (Intel Xeon).", "r²SCAN+rVV10 relaxation in VASP, 6 runs (99 to 102 atoms): 248 to 521 s each on 16 vCPUs (AMD EPYC, Intel Xeon).", "r²SCAN response to a field in VASP, 4 runs (99 to 102 atoms): 916 to 1,158 s each on 16 vCPUs (Intel Xeon).", "r²SCAN+rVV10 force constants in VASP, 4 runs (99 to 102 atoms): 535 to 755 s each on 16 vCPUs (AMD EPYC, Intel Xeon).", "r²SCAN+rVV10 elastic constants in VASP, 5 runs (99 to 102 atoms): 975 to 1,605 s each on 16 vCPUs (AMD EPYC, Intel Xeon).", "HSE06 levels in VASP, 4 runs (99 to 102 atoms): 173 to 360 s each on 16 vCPUs (AMD EPYC, Intel Xeon).", "r²SCAN optical spectrum in VASP, 4 runs (99 to 102 atoms): 589 to 939 s each on 16 vCPUs (AMD EPYC, Intel Xeon).", "r²SCAN+rVV10 elastic constants in VASP, with no result: 1,509 s on 16 vCPUs (AMD EPYC)."]}